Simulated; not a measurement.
{"formula": "BaNiO3", "space_group": "P6_3/mmc", "property": "point defect", "of": {"defect": "Cl on O's site"}, "method": {"name": "DD-RSH-CAM supercell at one k-point, with the atoms held where r²SCAN left them after a search in PBEsol, and corrected for its size", "program": "VASP 6.6.1, with our DFT code for the band gap and the permittivities, and pydefect 0.10.1 for the correction", "known_error": "Seventeen donors' levels were 0.19 eV from measured ones on average, but the six deeper than 0.1 eV were 0.4 off and the worst 1.7."}, "notes": ["Charges from +1 to −1 were calculated, in a supercell of 60 atoms whose images lie 9.6 Å apart. There, at one mean-value k-point, away from Γ, VASP relaxed nine defect structures with PBEsol, and then, with r²SCAN, the best at each charge that the defect held. A relaxation stops, often at its first step in the second functional, once it is predicted to gain under 4 meV more in the first or 8 meV in the second, and that gain is counted. One that runs out of steps may have up to 50 meV left. The size correction (after Kumagai and Oba) uses a static permittivity of 12 to 103 by axis.", "VASP then ran DD-RSH-CAM on three of the defect's structures and on the perfect cell, with the atoms held. Those are the states that were stable in r²SCAN or might become so, and the hybrid hasn't tested any other charge. The valence-band top is the perfect cell's highest level, moved by r²SCAN's step from its k-point to the true top, and the gap of 4.3 eV is DD-RSH-CAM's by our DFT code. DD-RSH-CAM's share of exact exchange falls from 100% at short range to 18% at long range, which is the inverse of the crystal's electronic permittivity, and is half way between at 0.3 Å. Where a band edge is made of d levels whose shell isn't full, DD-RSH-CAM's gap can be far too wide: by 1 to 3 eV in the monoxides from MnO to NiO (Liu et al., 2020, J. Phys.: Condens. Matter 32, 015502). In our tests it is 0.7 eV too wide in TiO₂, whose shell is empty, and in LiCoO₂, whose cobalt has no moment, it is 6.5 eV where HSE06 gives 4.2.", "The remaining notes are on the crystal's structure and ground state.", "The gap in r²SCAN is typically 20 to 30% too narrow, by our tests."], "caution": "Some of these results are doubtful; see the notes after them.", "structure": {"cell": {"a": 5.65, "c": 4.779}, "sites": [["Ba", "2c", "1/3", "2/3", 0.25], ["Ni", "2a", 0, 0, 0], ["O", "6h", 0.8533, 0.7066, 0.25]], "relaxed_in": "r²SCAN", "starting_structure": "a measured one from the Crystallography Open Database"}, "values": {"host_band_gap_eV": 4.32, "stable_charges": null, "transition_levels": [{"charges": "0/-1", "above_valence_band_eV": null, "below_conduction_band_eV": null}]}, "ground_state": {"method": "r²SCAN", "program": "our DFT code", "energy_above_hull_meV_per_atom": 0, "magnetic_order": "none"}, "notes_on_the_results": {"notes": ["The study in r²SCAN has these doubts. At a charge of −1, but for the move of the conduction-band bottom to HSE06's, electrons are bound hardly more deeply than in the perfect crystal, if at all, and may lie on the host. So that charge isn't counted. Whether a charge more negative than 0 is stable isn't known, since that turns on an energy that this method can't give. The hybrid ran only on its structures, so a level beside a charge of −1 isn't settled here either.", "As the Fermi level rises through the gap, the defect's charge seems to go from 0 to −1. (0/−1) isn't settled, and came out 1.44 eV above the valence-band top and 2.89 eV below the conduction-band bottom. No positive state was found to be stable in the gap.", "Counting from the valence-band top, the study from r²SCAN's energies, in HSE06's gap of 3.3 eV, has (+1/0) at 1.97 eV; (0/−1) at 2.13 eV. That puts (+1/0) 1.28 eV and (0/−1) 1.13 eV below HSE06's conduction-band bottom. Not all of that study's levels are settled.", "At a charge of 0, with one unpaired electron, it has 2 Ni at 2.31 Å, 2 O at 2.79 Å and 4 Ba at 2.96 to 3.01 Å, where O had 2 Ni at 1.87 Å and 4 Ba at 2.83 to 3.01 Å, and lies 0.5 Å off the site. At a charge of −1, with two unpaired electrons, it has 2 Ni at 2.44 Å, 2 O at 2.72 Å and 4 Ba at 2.94 Å, where O had 2 Ni at 1.87 Å and 4 Ba at 2.83 to 3.01 Å, and lies 0.6 Å off the site.", "At a charge of 0, DD-RSH-CAM leaves a force of 2.5 eV/Å, net of any in the perfect cell, on an atom, so that state might gain up to some tenths of an eV by relaxing.", "At a charge of 0 and −1 the host's own atoms have taken moments in the hybrid, which the runs without spin lack. That can make it far too stable, so these levels and energies can't be trusted.", "Each charge's spin was chosen in PBEsol, at a k-point that splits degenerate levels, so a higher one may be the true one. Only the nearest neighbours are listed, so longer bonds may be left out. The host's Ni may turn high-spin beside a defect, which wasn't sought, so lower states may have been missed."]}, "run_times": {"this_property": ["Our DFT code, r²SCAN DFPT permittivity and Born charges with their ground state (10 atoms, 150 k-points, further k-points of its own for the field's response): 7 s on 16 vCPUs (Intel Xeon).", "Our DFT code, RPA@r²SCAN dielectric matrix at one q-point with its ground state (10 atoms, 2×2×2 k-mesh, 1,186 empty bands, 150 eV screening cutoff): 15 s on 16 vCPUs (AMD EPYC).", "Our DFT code, DD-RSH-CAM single point (10 atoms, 80 k-points): 19 s on 16 vCPUs (AMD EPYC).", "Our DFT code, DD-RSH-CAM's screened stand-in single point with band energies, 2 runs (10 atoms, 80 k-points): 28 s (bands at 1 k-point) and 36 s (bands at 2 k-points) on 16 vCPUs (AMD EPYC).", "Our DFT code, r²SCAN single point (10 atoms, 80 k-points): 6 s on 4 vCPUs (AMD EPYC).", "Our DFT code, HSE06 single point with band energies (10 atoms, 80 k-points, bands at 2 k-points): 32 s on 16 vCPUs (AMD EPYC).", "Our DFT code, r²SCAN single point with band energies (10 atoms, 150 k-points, bands at 4 k-points): 6 s on 4 vCPUs (AMD EPYC).", "Our DFT code, r²SCAN DFPT Γ-point phonons, permittivity and Born charges with their ground state (10 atoms, 150 k-points, further k-points of its own for the field's response): 18 s on 16 vCPUs (AMD EPYC).", "Our DFT code, r²SCAN DFPT Γ-point phonons with their ground state (10 atoms, 576 k-points): 37 s on 16 vCPUs (AMD EPYC).", "pydefect, finite-size charge corrections, 10 runs: 2 to 3 s each on 4 vCPUs, summing to 26 s.", "Its runs, timed or not, include those on the perfect crystal, and the semilocal search for the defect's structures."]}}